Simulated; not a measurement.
{"series": "Core levels after a step on several surfaces: first MoF₆ binds at X–H and loses F as HF; and in this step the grafted group loses F as HF to another X–H", "what_changes": "the surface", "about": "These values are gathered from the members' own records, and the series may have further members that aren't given here. A pair of members is compared in the methods that have both. The methods disagree on it if two put it in opposite orders, each by more than any stated margin, and it's otherwise too close to tell if one is within that margin. Signs are counted likewise. A percentage is null where the mean size is within the margin. Agreement between methods doesn't show that they're right.", "quantities": [{"quantity": "Mo 3d5/2 binding energy from the clean face's vacuum level, in eV", "methods_and_checks": ["Plane-wave PAW DFT in VASP 6.6.1, as the difference of total energies with and without a core hole, corrected on a surface for the hole's periodic images. Each functional takes the same structure, which r²SCAN+rVV10 in our DFT code relaxed, mostly from a learned potential's proposal. Each element's binding energies are tied to one measured line, so the functionals' agreement on their size shows little, and it's their changes between members that test them. The runs have a frozen core, and on our test molecules r²SCAN's 2p shifts of Al, Si, P and S were on average 6 to 7% larger than all-electron PySCF's, by up to 0.6 eV, and some metals' were off by as large a share or more. A small shift whose initial- and final-state parts nearly cancel can be off by a larger one. A member with unlike atoms of an element gives the sort that its note names. Unless the quantity names an element, that atom can be of another element from one member to the next, as the one that binds comes first. Outside metals each face has its own zero, its vacuum level, so a change of binding energy between faces includes that of their potentials, and spectra wouldn't show it as it stands. Members can differ in their site and coverage, and their own records have the known errors."], "members": [{"member": "amorphous InGaZnO₄ with 6.9 OH per nm²", "note": "3d5/2 of Mo in F4Mo, bonded to 4 F, and to 2 O of the surface; its own record has a doubt; its sort is unchecked against measurements. Its energy was slow to settle, probably as electrons drifted into a level that the hole pulls down, so every functional's value may include some or all of that transfer. Its values, but for PBEsol's, are from a second start, which stops sooner, with less transfer of electrons, and where a transfer is real the first may be the better.", "HSE06": 239.62, "PBEsol": 237.9}, {"member": "hydroxylated α-Al₂O₃(0001), with 15.3 bridging OH per nm²", "note": "3d5/2 of Mo in F4Mo, bonded to 4 F, and to 3 O of the surface; its own record has a doubt; its sort is unchecked against measurements. Its energy was slow to settle, probably as electrons drifted into a level that the hole pulls down, so every functional's value may include some or all of that transfer. Its values, but for PBEsol's, are from a second start, which stops sooner, with less transfer of electrons, and where a transfer is real the first may be the better.", "r²SCAN": 237.82, "HSE06": 238.86, "PBEsol": 237.17}]}, {"quantity": "F 1s binding energy from the clean face's vacuum level, in eV", "methods_and_checks": ["Plane-wave PAW DFT in VASP 6.6.1, as the difference of total energies with and without a core hole, corrected on a surface for the hole's periodic images. Each functional takes the same structure, which r²SCAN+rVV10 in our DFT code relaxed, mostly from a learned potential's proposal. Each element's binding energies are tied to one measured line, so the functionals' agreement on their size shows little, and it's their changes between members that test them. The runs have a frozen core, and on our test molecules r²SCAN's 2p shifts of Al, Si, P and S were on average 6 to 7% larger than all-electron PySCF's, by up to 0.6 eV, and some metals' were off by as large a share or more. A small shift whose initial- and final-state parts nearly cancel can be off by a larger one. A member with unlike atoms of an element gives the sort that its note names. Unless the quantity names an element, that atom can be of another element from one member to the next, as the one that binds comes first. Outside metals each face has its own zero, its vacuum level, so a change of binding energy between faces includes that of their potentials, and spectra wouldn't show it as it stands. Members can differ in their site and coverage, and their own records have the known errors."], "members": [{"member": "amorphous InGaZnO₄ with 6.9 OH per nm²", "note": "1s of F in F4Mo, bonded to Mo, and to Ga of the surface; its own record has a doubt; its sort is unchecked against measurements", "r²SCAN": 690.34, "HSE06": 690.41, "PBEsol": 690.24}, {"member": "hydroxylated α-Al₂O₃(0001), with 15.3 bridging OH per nm²", "note": "1s of F in F4Mo, bonded to Mo; its own record has a doubt; its sort is unchecked against measurements", "r²SCAN": 688.23, "HSE06": 688.24, "PBEsol": 688.23}], "agreement": {"margin": 0.1, "all methods": {"on_each_member's_sign": {"agree": 2, "disagree": 0}, "on_each_pair's_order": {"agree": 1, "disagree": 0}}, "HSE06 against r²SCAN": {"on_each_member's_sign": {"agree": 2, "disagree": 0}, "on_each_pair's_order": {"agree": 1, "disagree": 0}, "mean_difference": 0.04, "mean_absolute_difference_as_percent_of_the_mean_size": 0.0, "mean_absolute_difference_in_changes_between_members_as_percent_of_their_mean_size": 2.8}, "PBEsol against r²SCAN": {"on_each_member's_sign": {"agree": 2, "disagree": 0}, "on_each_pair's_order": {"agree": 1, "disagree": 0}, "mean_difference": -0.05, "mean_absolute_difference_as_percent_of_the_mean_size": 0.0, "mean_absolute_difference_in_changes_between_members_as_percent_of_their_mean_size": 4.7}}}, {"quantity": "shift from the substrate's own line, of a surface atom that the species has changed, in eV", "methods_and_checks": ["Plane-wave PAW DFT in VASP 6.6.1, as the difference of total energies with and without a core hole, corrected on a surface for the hole's periodic images. Each functional takes the same structure, which r²SCAN+rVV10 in our DFT code relaxed, mostly from a learned potential's proposal. Each element's binding energies are tied to one measured line, so the functionals' agreement on their size shows little, and it's their changes between members that test them. The runs have a frozen core, and on our test molecules r²SCAN's 2p shifts of Al, Si, P and S were on average 6 to 7% larger than all-electron PySCF's, by up to 0.6 eV, and some metals' were off by as large a share or more. A small shift whose initial- and final-state parts nearly cancel can be off by a larger one. A member with unlike atoms of an element gives the sort that its note names. Unless the quantity names an element, that atom can be of another element from one member to the next, as the one that binds comes first. Outside metals each face has its own zero, its vacuum level, so a change of binding energy between faces includes that of their potentials, and spectra wouldn't show it as it stands. Members can differ in their site and coverage, and their own records have the known errors."], "members": [{"member": "amorphous InGaZnO₄ with 6.9 OH per nm²", "note": "1s of surface O bonded to Ga, and to Mo of the species; its own record has a doubt; its sort is unchecked against measurements. Its energy was slow to settle, probably as electrons drifted into a level that the hole pulls down, so every functional's value may include some or all of that transfer. Its values, but for PBEsol's, are from a second start, which stops sooner, with less transfer of electrons, and where a transfer is real the first may be the better.", "r²SCAN": 1.82, "HSE06": 2.03, "PBEsol": 1.66}, {"member": "hydroxylated α-Al₂O₃(0001), with 15.3 bridging OH per nm²", "note": "1s of surface O bonded to 2 Al, and to Mo of the species; its own record has a doubt; its sort is unchecked against measurements", "r²SCAN": 0.46, "HSE06": 0.58, "PBEsol": 0.42}], "agreement": {"margin": 0.1, "all methods": {"on_each_member's_sign": {"agree": 2, "disagree": 0}, "on_each_pair's_order": {"agree": 1, "disagree": 0}}, "HSE06 against r²SCAN": {"on_each_member's_sign": {"agree": 2, "disagree": 0}, "on_each_pair's_order": {"agree": 1, "disagree": 0}, "mean_difference": 0.165, "mean_absolute_difference_as_percent_of_the_mean_size": 14.5, "mean_absolute_difference_in_changes_between_members_as_percent_of_their_mean_size": 6.6}, "PBEsol against r²SCAN": {"on_each_member's_sign": {"agree": 2, "disagree": 0}, "on_each_pair's_order": {"agree": 1, "disagree": 0}, "mean_difference": -0.1, "mean_absolute_difference_as_percent_of_the_mean_size": 8.8, "mean_absolute_difference_in_changes_between_members_as_percent_of_their_mean_size": 8.8}}}]}